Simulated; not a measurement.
{"formula": "Ag3Ni2F7", "space_group": "I4/mmm", "property": "relaxed structure and formation energy", "method": {"name": "r²SCAN+U (U = 2.4 eV on Ni)", "program": "dft", "known_error": "On oxides and halides with a U in our tests, it missed measured formation enthalpies by 0.03 eV per atom and volumes by 1% on average. Its competing phases and elements may have used any of our builds. Put on one zero, their energies agreed within 0.13 meV per atom in nine of ten, but about one magnetic run in fifty ended in another state."}, "notes": ["A learned potential took the relaxation's first steps, and DFT finished it. No distortion of lower symmetry was looked for, except any that an order of spins or orbitals brings, so the crystal may be unstable against one.", "The hull is built from a list of measured and predicted phases of these elements, in the same method. Most of those were relaxed by a learned potential and then loosely by DFT, which in a few left the potential's cell as it was.", "The energies of the metals with a U, and of O₂, F₂ and Cl₂, each have a shift that is fitted to measured formation enthalpies.", "In our tests on fluorides of Cr and Co, the method favoured the metal's higher valence by about 0.2 eV per metal atom, which bears on the energy above the hull.", "A label such as Ag1 counts that element's sites, in the structure's order.", "The formation energy is relative to fcc Ag, Ni's fitted energy and F₂'s fitted energy.", "Our list of phases has no other structure of this formula, so none was compared.", "Its gap is called direct or indirect in the zone of the magnetic cell, which is twice as large as the crystal's primitive cell and folds its bands.", "In our tests on five chlorides and bromides, the gap in r²SCAN with a U was up to 1.5 eV too narrow. We have tested no fluoride, whose gap may be several eV too narrow.", "r²SCAN+U can choose the wrong magnetic order, or give one to a crystal that really has none."], "values": {"formation_energy_eV_per_atom": -1.718, "energy_above_hull_meV_per_atom": 32, "band_gap_eV": 1.88, "gap_is_direct": false, "least_direct_gap_eV": 2.07, "density_g_per_cm3": 6.14, "volume_Å3_per_atom": 12.94, "magnetic_order": "antiferromagnetic", "kind_of_order_is_decided_in_this_method": true, "net_moment_μB_per_formula_unit": 0.0, "dimensions_of_bonding": 3, "is_polar": false, "nearest_neighbours_Å": {"Ni–F": 1.97, "Ag–F": 2.28}, "neighbours": {"Ag1": "12 F (8 at 2.77 and 4 at 2.79 Å) [AgF₁₂ cuboctahedron]", "Ag2": "9 F (1 at 2.28, 4 at 2.66 and 4 at 2.80 Å)", "Ni": "6 F (4 at 1.97, 1 at 1.98 and 1 at 1.99 Å) [NiF₆ octahedron]", "F1": "2 Ni at 1.99 Å (180° apart) and 4 Ag at 2.79 Å", "F2": "1 Ni at 1.98 Å and 5 Ag (1 at 2.28 and 4 at 2.80 Å)", "F3": "2 Ni at 1.97 Å (177° apart) and 4 Ag (2 at 2.66 and 2 at 2.77 Å)"}, "shortest_distances_of_other_pairs_Å": {"Ag–Ni": 3.29, "Ag–Ag": 3.73, "Ni–Ni": 3.94}, "lowest_mixture_of_other_formulas": [{"formula": "AgNiF3", "space_group": "I4/mcm", "share_of_atoms": 0.833, "formation_energy_eV_per_atom": -1.866, "structure_is_from": "our own calculations"}, {"formula": "AgF", "space_group": "P6_3/mmc", "share_of_atoms": 0.167, "formation_energy_eV_per_atom": -1.169, "structure_is_from": "our own calculations"}], "energy_above_that_mixture_meV_per_atom": 32}, "structure": {"cell": {"a": 3.945, "c": 19.953}, "sites": [["Ag", "2a", 0, 0, 0], ["Ag", "4e", 0, 0, 0.1868], ["Ni", "4e", 0, 0, 0.4003], ["F", "2b", 0, 0, 0.5], ["F", "4e", 0, 0, 0.3011], ["F", "8g", 0, 0.5, 0.0971]], "relaxed_in": "r²SCAN+U (U = 2.4 eV on Ni)", "before_relaxation": {"source": "a calculated one from the Alexandria database", "space_group": "I4/mmm", "cell": {"a": 4.011, "c": 20.303}, "sites": [["Ag", "2a", 0, 0, 0], ["Ag", "4e", 0, 0, 0.188], ["Ni", "4e", 0, 0, 0.4004], ["F", "2b", 0, 0, 0.5], ["F", "4e", 0, 0, 0.3018], ["F", "8g", 0, 0.5, 0.0974]]}}, "notes_on_the_results": {"notes": ["Through its 12 F, Ag1 shares faces with 6 Ag and 8 Ni, and corners with 12 Ag. Through its 9 F, Ag2 shares faces with 5 Ag and 4 Ni, edges with 4 Ag, and corners with 8 Ag and 1 Ni. Through its 6 F, Ni shares faces with 8 Ag, and corners with 1 Ag and 5 Ni (Ni–F–Ni 177 to 180°).", "The AgF in the mixture lies 20 meV per atom below a measured form, which is in space group Fm-3m (COD 9008598).", "Occupations of the d shells' natural orbitals, out of 1 for each spin, with U = 2.4 eV on Ni: Ni, majority 1.00 × 3, 0.99 × 2 and minority 1.00 × 3, 0.11 × 2."]}, "run_times": {"relaxation_and_ground_state": ["The learned potential PET-OMat, first guess at the structure, which DFT may not use (12 atoms): 7 s on 4 vCPUs (AMD EPYC).", "r²SCAN+U single point, 9 runs: from 7 s (12 atoms, 64 k-points, light settings) to 24 s (24 atoms, 32 k-points, spin-polarised, light settings) on 4 vCPUs (AMD EPYC), summing to 2.2 min.", "r²SCAN+U single point, 2 runs (24 atoms, 36 k-points, spin-polarised, light settings): 9 to 10 s each on 16 vCPUs (AMD EPYC).", "r²SCAN+U relaxation (12 atoms, 64 k-points, spin-polarised, 8 steps): 22 s on 4 vCPUs (AMD EPYC).", "r²SCAN+U relaxation, 3 runs (spin-polarised): from 6 s (12 atoms, 256 k-points, 2 steps) to 30 s (24 atoms, 128 k-points, 2 steps) on 16 vCPUs (AMD EPYC), summing to 55 s.", "r²SCAN+U single point with band energies, 2 runs (24 atoms, 128 k-points, spin-polarised): 23 s (bands at 15 k-points) and 32 s (bands at 44 k-points) on 16 vCPUs (AMD EPYC).", "Together these used 45 vCPU-minutes."]}}